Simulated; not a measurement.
{"material": "amorphous Ta₃₉La₂₆Zr₂₂Hf₁₃ oxide", "family": "amorphous high-κ oxides", "design": {"base": "Ta", "second": "Hf", "second_percent": 13, "third": "La", "third_percent": 26, "fourth": "Zr", "fourth_percent": 22, "nitrogen": 0}, "nominal_atomic_percent": {"Hf": 4.24, "La": 8.48, "O": 67.37, "Ta": 12.72, "Zr": 7.18}, "method": "One cell of this glass, which learned potentials quenched from the melt and DFT then relaxed. One cell's values scatter about the glass's. Springs kept the hot anions from pairing. So fast a quench leaves more disorder than a real glass has, and the composition may really crystallise or unmix. VASP then calculated the cells in r²SCAN+rVV10 at one k-point, without spin. A cell counts as relaxed if no force is over 0.15 eV/Å. A learned potential proposes how the ions follow a strain or a field, and directions in which it slides are pinned. That can leave one cell's modulus a fifth too high. The moduli are Voigt's averages, an upper bound. Neighbours are counted within 1.32 times the cation's usual distance to its three nearest anions, and their means are over the cations. The mean bond length averages each kind of bond's median. The formation energy is from the elements' crystals and molecules, whose runs had their own cutoff and k-meshes, with no correction. The electrons' responses are plain r²SCAN's. The spectrum is of independent electrons on a finer mesh, with the empty bands raised by HSE06's shift. Tauc's line is fitted where α is 30,000 to 200,000 per cm, and no gap is given where it ends well below the cells' lowest transitions. The index is at 633 nm, from ε∞ in a finite field, with that spectrum's dispersion.", "check_against_measurements": {"summary": "Against measurements on dense films and bulk glasses of oxides and oxynitrides, this method's mean error, and its root-mean-square error in a change, were: density 1% low and 5% (45 cases); Young's modulus 18% low and 21% (29 cases); index 1% high and 3% (34 cases); dielectric constant κ 3% low and 37% (76 cases); Tauc gap 13% low and 23% (31 cases, and 1 with no value). Over amorphous materials of all sorts, they were 1% high and 2% for 50 bond lengths, and 1% high and 13% for 53 coordination numbers. No formation energy or thermal conductivity was compared.", "properties": {"density": {"bar": "met", "least_change_taken_as_resolved": "12%"}, "Young's modulus": {"bar": "missed, with an error in a change of 21% (23% among films), against a bar of 11% and 64% for predicting no change", "least_change_taken_as_resolved": "26%"}, "refractive index": {"bar": "missed, with an error in a change of 4.1% among films, against a bar of 3.5% and 19% for predicting no change", "least_change_taken_as_resolved": "7%"}, "dielectric constant κ": {"bar": "missed, with an error in a change of 37% (45% among films), against a bar of 15% and 90% for predicting no change", "least_change_taken_as_resolved": "57%"}, "Tauc gap": {"bar": "missed, with an error in a change of 23%, against a bar of 9% and 39% for predicting no change", "least_change_taken_as_resolved": "26%"}, "mean bond length": {"bar": "missed, with an error in a change of 2.7% among films, against a bar of 2% and 22% for predicting no change", "least_change_taken_as_resolved": "4%"}, "mean coordination number": {"bar": "missed, with an error in a change of 13% (15% among films), against a bar of 10% and 69% for predicting no change", "least_change_taken_as_resolved": "17%"}}}, "atoms_in_the_cell": {"Hf": 5, "La": 8, "O": 66, "Ta": 12, "Zr": 7}, "density_g_per_cm3": 7.17, "youngs_modulus_gpa": 96.645, "mean_coordination": 6.531, "mean_bond_length_angstrom": 2.184, "formation_energy_ev_per_atom": -3.481, "static_dielectric_constant": 23.355, "refractive_index": 2.099, "tauc_gap_ev": 5.045, "bulk_modulus_gpa": 95.676, "shear_modulus_gpa": 36.288, "electronic_dielectric_constant": 4.255, "hse06_gap_between_levels_at_gamma_ev": 4.882, "failures": [], "structure_from_the_learned_potential": {"cubic_cell_side_angstrom": 11.112, "positions_angstrom": {"Hf": [[10.824, 5.893, 9.803], [2.206, 8.352, 0.676], [7.417, 6.247, 9.416], [3.442, 0.143, 6.154], [8.705, 6.989, 6.579]], "La": [[9.585, 0.801, 2.583], [3.0, 6.055, 9.045], [2.28, 2.838, 0.15], [7.573, 10.458, 9.326], [3.187, 7.849, 4.741], [9.187, 2.898, 10.652], [2.292, 3.312, 4.182], [5.196, 2.338, 8.203]], "O": [[6.059, 3.033, 4.426], [5.592, 7.758, 5.278], [2.181, 4.456, 1.941], [5.288, 0.151, 9.606], [6.956, 6.366, 7.352], [9.839, 8.814, 6.792], [1.239, 10.954, 3.549], [3.179, 9.584, 1.899], [6.396, 6.037, 0.192], [2.498, 1.757, 2.145], [1.085, 4.613, 9.093], [3.839, 6.969, 7.007], [3.837, 4.722, 10.996], [7.049, 5.526, 3.751], [10.757, 1.184, 7.128], [3.228, 0.854, 8.083], [3.692, 1.386, 4.394], [0.81, 9.786, 0.484], [0.531, 3.894, 6.056], [4.375, 9.609, 7.481], [7.205, 8.961, 7.164], [7.735, 8.102, 10.543], [7.276, 3.457, 0.93], [8.711, 2.904, 5.801], [3.439, 5.566, 4.085], [1.25, 6.544, 0.019], [1.743, 10.029, 6.082], [5.283, 4.333, 2.093], [0.89, 1.848, 9.531], [8.91, 3.629, 3.206], [0.91, 7.188, 8.505], [11.022, 4.443, 0.508], [10.173, 6.895, 1.838], [0.199, 4.874, 3.531], [6.03, 9.923, 0.463], [10.813, 1.303, 0.645], [9.366, 9.812, 1.502], [9.449, 5.523, 5.556], [3.176, 8.79, 10.005], [5.358, 0.981, 6.31], [1.94, 1.656, 6.051], [2.651, 0.387, 10.744], [3.939, 7.166, 0.568], [7.704, 1.934, 8.739], [3.91, 10.083, 4.463], [8.914, 5.248, 10.351], [7.919, 0.83, 0.114], [5.581, 7.548, 9.192], [9.344, 6.717, 8.429], [10.308, 7.973, 10.41], [9.743, 10.701, 4.715], [3.172, 3.593, 8.033], [5.009, 2.376, 10.908], [6.285, 4.423, 9.338], [7.016, 10.517, 4.533], [8.333, 0.159, 7.063], [1.324, 10.176, 8.869], [9.995, 10.546, 9.557], [9.985, 3.321, 8.413], [7.195, 1.598, 2.687], [5.094, 7.46, 2.723], [10.953, 2.132, 4.206], [7.493, 7.861, 2.036], [8.211, 8.067, 4.806], [1.926, 7.088, 2.4], [4.948, 0.503, 2.397]], "Ta": [[0.562, 5.662, 1.815], [10.169, 3.909, 4.814], [7.039, 3.621, 2.948], [8.307, 9.943, 5.726], [3.492, 10.556, 9.355], [9.075, 2.041, 7.392], [6.726, 7.305, 3.767], [3.011, 0.056, 2.904], [9.157, 8.167, 0.843], [0.478, 0.103, 10.417], [5.415, 7.981, 7.342], [5.679, 4.218, 0.038]], "Zr": [[10.964, 8.824, 8.512], [5.762, 1.02, 4.249], [6.057, 0.817, 0.742], [3.762, 5.748, 2.12], [0.471, 0.299, 5.423], [1.248, 2.904, 7.797], [5.8, 7.992, 0.657]]}}, "structure_relaxed_by_dft": {"cubic_cell_side_angstrom": 11.078, "positions_angstrom": {"Hf": [[10.79, 5.862, 9.757], [2.187, 8.333, 0.688], [7.393, 6.228, 9.38], [3.438, 0.134, 6.151], [8.676, 6.969, 6.554]], "La": [[9.508, 0.789, 2.572], [3.01, 6.063, 9.04], [2.243, 2.86, 0.146], [7.569, 10.425, 9.286], [3.138, 7.854, 4.713], [9.159, 2.903, 10.638], [2.288, 3.326, 4.187], [5.195, 2.345, 8.178]], "O": [[6.028, 3.017, 4.428], [5.568, 7.747, 5.259], [2.175, 4.446, 1.951], [5.285, 0.169, 9.595], [6.909, 6.362, 7.317], [9.815, 8.782, 6.762], [1.242, 10.877, 3.551], [3.19, 9.54, 1.906], [6.376, 6.021, 0.192], [2.461, 1.763, 2.152], [1.125, 4.584, 9.094], [3.799, 6.962, 6.978], [3.816, 4.714, 10.974], [7.046, 5.513, 3.728], [10.734, 1.183, 7.118], [3.22, 0.867, 8.071], [3.672, 1.374, 4.38], [0.803, 9.765, 0.507], [0.553, 3.881, 6.037], [4.363, 9.588, 7.49], [7.192, 8.925, 7.143], [7.708, 8.078, 10.476], [7.246, 3.447, 0.938], [8.672, 2.908, 5.803], [3.415, 5.557, 4.093], [1.232, 6.522, 0.031], [1.753, 9.964, 6.063], [5.259, 4.318, 2.094], [0.89, 1.85, 9.497], [8.892, 3.601, 3.205], [0.91, 7.142, 8.458], [10.994, 4.41, 0.498], [10.119, 6.857, 1.832], [0.193, 4.851, 3.526], [6.024, 9.891, 0.451], [10.778, 1.313, 0.649], [9.34, 9.775, 1.474], [9.44, 5.504, 5.549], [3.155, 8.757, 9.984], [5.351, 0.965, 6.292], [1.945, 1.631, 6.041], [2.636, 0.392, 10.724], [3.896, 7.131, 0.56], [7.69, 1.908, 8.736], [3.937, 10.067, 4.445], [8.882, 5.266, 10.366], [7.911, 0.839, 0.133], [5.543, 7.504, 9.171], [9.304, 6.666, 8.398], [10.301, 7.944, 10.355], [9.723, 10.643, 4.681], [3.196, 3.593, 7.981], [4.976, 2.375, 10.856], [6.275, 4.405, 9.302], [7.006, 10.467, 4.476], [8.309, 0.168, 7.025], [1.349, 10.154, 8.841], [9.978, 10.518, 9.518], [9.951, 3.353, 8.404], [7.162, 1.589, 2.682], [5.067, 7.428, 2.7], [10.914, 2.096, 4.213], [7.461, 7.853, 2.009], [8.196, 8.036, 4.784], [1.905, 7.075, 2.412], [4.919, 0.525, 2.368]], "Ta": [[0.554, 5.646, 1.806], [10.132, 3.889, 4.79], [7.005, 3.615, 2.951], [8.283, 9.906, 5.698], [3.49, 10.521, 9.329], [9.06, 2.04, 7.386], [6.705, 7.297, 3.735], [2.997, 0.069, 2.891], [9.123, 8.128, 0.818], [0.483, 0.117, 10.401], [5.399, 7.939, 7.301], [5.655, 4.201, 0.038]], "Zr": [[10.968, 8.804, 8.468], [5.741, 0.998, 4.233], [6.027, 0.809, 0.713], [3.75, 5.736, 2.126], [0.467, 0.292, 5.4], [1.268, 2.907, 7.768], [5.756, 7.961, 0.622]]}}, "run_times": ["melt and quench on the learned potential PET-MAD-S 1.6 (with VASP's single points, to correct its pressure), 6 runs (98 to 102 atoms): 7,442 to 8,157 s each on 4 vCPUs (AMD EPYC).", "r²SCAN+rVV10 relaxation in VASP, 6 runs (98 to 102 atoms): 381 to 1,993 s each on 16 vCPUs (AMD EPYC, Intel Xeon).", "r²SCAN response to a field in VASP, 4 runs (98 to 101 atoms): 2,473 to 5,495 s each on 16 vCPUs (AMD EPYC, Intel Xeon).", "r²SCAN+rVV10 force constants in VASP, 4 runs (98 to 101 atoms): 1,104 to 3,731 s each on 16 vCPUs (AMD EPYC).", "r²SCAN+rVV10 elastic constants in VASP, with no result: 1,996 s on 16 vCPUs (AMD EPYC).", "HSE06 levels in VASP, 4 runs (98 to 101 atoms): 458 to 564 s each on 16 vCPUs (AMD EPYC).", "r²SCAN optical spectrum in VASP, 4 runs (98 to 101 atoms): 993 to 1,176 s each on 16 vCPUs (AMD EPYC).", "r²SCAN response to a field in VASP (again, by damped steps, as the Born charges had missed their sum rule) (98 atoms): 3,459 s on 16 vCPUs (AMD EPYC).", "r²SCAN+rVV10 elastic constants in VASP, 5 runs (98 to 102 atoms): 1,514 to 2,356 s each on 16 vCPUs (AMD EPYC, Intel Xeon)."]}